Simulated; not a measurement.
{"formula": "Sc5Ni2Ir", "space_group": "I4/mcm", "property": "orbital make-up of the electronic states", "method": {"name": "r²SCAN, with Löwdin's projections of the states", "program": "our DFT code", "known_error": "In our tests on 61 crystals, our DFT code and VASP agreed within 0.05 eV on a centre and 1 point on a share nine times in ten, but another choice of orbitals often changes a share by 10 to 60% of itself, and typically moves a centre by 0.1 eV, or by 0.3 for an early metal's d and 0.7 for a metal's p."}, "notes": ["Our DFT code projects the states on free atoms' orbitals, made orthogonal by Löwdin's method, and our own script averages over energy, so counts and shares are approximate.", "A shell's centre is the mean energy of the middle 80% of its filled states, over all its element's atoms, and its marks are the means around their 10% and 90% points. Its count includes its share of the bonds, so a formally empty shell has one too.", "Energies are from the Fermi level, and states are counted down to −12 eV, or −17 for Sc 3d. A shell may have gaps between its marks, so its centre is a mean and needn't be a level. Weight in a distant band can pull a mark far out, and the centre too.", "Densities of states are of both spins, and are converged to about 5%, except beside narrow peaks and in dips. Those at the Fermi level are averaged over about 0.1 eV, so beside a steep edge they take in its tail.", "The rest of the states lies in shells that aren't named, such as most elements' outer s, or in no orbital, as between the atoms. Most metals' empty p shells aren't projected on, so their neighbours' counts and shares take in part of that weight.", "The d shell of Sc is wide enough to take in part of the neighbours' states, so its weight in the filled states and at the Fermi level can be too high.", "These states are calculated without spin–orbit coupling, which would split Ir 5d."], "structure": {"cell": {"a": 6.526, "c": 13.901}, "sites": [["Sc", "4c", 0, 0, 0], ["Sc", "16l", 0.1773, 0.6773, 0.1472], ["Ni", "8h", 0.3777, 0.8777, 0], ["Ir", "4a", 0, 0, 0.25]], "relaxed_in": "r²SCAN", "starting_structure": "a calculated one from the Alexandria database"}, "values": {"filled_shells": {"Sc 3d": {"electrons_per_atom": 1.8, "centre_eV": -1.93, "lower_mark_eV": -3.6, "upper_mark_eV": -0.2}, "Ni 3d": {"electrons_per_atom": 8.9, "centre_eV": -2.23, "lower_mark_eV": -3.1, "upper_mark_eV": -1.3}, "Ir 5d": {"electrons_per_atom": 8.2, "centre_eV": -3.03, "lower_mark_eV": -3.5, "upper_mark_eV": -2.2}}, "states_at_the_fermi_level_per_eV_per_atom": 0.93, "mean_states_per_eV_per_atom_in_ranges_from_the_fermi_level": {"−1.5 to 0 eV": 0.67, "−0.3 to 0 eV": 0.73, "0 to 0.3 eV": 1.03, "0 to 1.5 eV": 1.13}, "shares_at_the_fermi_level_percent": {"Sc 3d": 66, "Ni 3d": 11, "Ir 5d": 2, "the rest": 21}, "states_at_the_fermi_level_per_eV_per_atom_of_its_element": {"Sc 3d": 0.98, "Ni 3d": 0.42, "Ir 5d": 0.13}}, "ground_state": {"method": "r²SCAN", "program": "our DFT code", "energy_above_hull_meV_per_atom": 17, "magnetic_order": "none"}, "notes_on_the_results": {"notes": ["Within 1.5 eV of the Fermi level the density of states, per eV and atom and averaged over about 0.1 eV, is highest (1.43) at +1.25 eV. Within 1.5 eV of the Fermi level it is lowest (0.39) at −0.70 eV."]}, "run_times": {"this_property": ["Our DFT code, r²SCAN single point with density of states (16 atoms, 6×6×6 k-mesh, 11×11×11 k-mesh for the density of states): 62 s on 16 vCPUs (Intel Xeon)."]}}